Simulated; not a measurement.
{"formula": "VOF2", "space_group": "P1", "property": "magnetic ground state among collinear orders", "method": {"name": "r²SCAN+U (U = 1 eV on V)", "program": "dft", "known_error": "On oxides and halides with a U in our tests, it told rightly whether a magnet has a net moment or is an antiferromagnet in 158 of 184, missed measured ordered moments by 0.3 μB on average, and gave an order to 10 of 11 that really have none. Its competing phases and elements may have used one too. Put on one zero, their energies agreed within 0.13 meV per atom in nine of ten, but about one magnetic run in fifty ended in another state."}, "notes": ["The moments are spins alone, and a site's is that within a sphere whose radius is about 0.4 of its atom's shortest bond.", "A label such as V1 counts that element's sites, in the structure's order.", "In our tests on five chlorides and bromides, the gap in r²SCAN with a U was up to 1.5 eV too narrow. We have tested no fluoride, whose gap may be several eV too narrow."], "caution": "Some of these results are doubtful; see the notes after them.", "structure": {"cell": {"a": 5.136, "b": 5.128, "c": 13.11, "alpha": 90.09, "beta": 90.34, "gamma": 119.9}, "sites": [["V", "1a", 0, 0, 0], ["V", "1a", 0.0142, -0.0019, 0.4939], ["V", "1a", 0.3268, 0.7071, 0.3278], ["V", "1a", 0.3669, 0.6686, 0.8375], ["V", "1a", 0.628, 0.327, 0.1631], ["V", "1a", 0.7344, 0.3616, 0.6661], ["O", "1a", -0.0092, 0.5724, 0.7501], ["O", "1a", 0.0774, 0.7757, 0.4196], ["O", "1a", 0.3488, 0.2581, 0.0862], ["O", "1a", 0.411, -0.0044, 0.2524], ["O", "1a", 0.6521, 0.7494, 0.914], ["O", "1a", 0.9156, 0.2686, 0.5856], ["F", "1a", 0.0665, 0.3317, 0.9157], ["F", "1a", 0.2543, 0.9297, 0.9134], ["F", "1a", 0.2509, 0.3582, 0.4174], ["F", "1a", 0.3376, 0.106, 0.5858], ["F", "1a", 0.4108, 0.4056, 0.7472], ["F", "1a", 0.5805, -0.0019, 0.7422], ["F", "1a", 0.5965, 0.5976, 0.2565], ["F", "1a", 0.6553, 0.9356, 0.4223], ["F", "1a", 0.7469, 0.0758, 0.0867], ["F", "1a", 0.7469, 0.6807, 0.5886], ["F", "1a", 0.9349, 0.6725, 0.0865], ["F", "1a", 0.9933, 0.4112, 0.2503]], "relaxed_in": "r²SCAN+U (U = 1 eV on V)", "starting_structure": "a calculated one from the Materials Project"}, "values": {"magnetic_order": "ferromagnetic", "kind_of_order_is_decided_in_this_method": false, "net_moment_μB_per_formula_unit": 1.0, "magnetisation_T": 0.23, "site_moments_μB": {"V1": 1.38, "V2": 0.82, "V3": 0.81, "V4": 0.86, "V5": 0.8, "O2": -0.14, "O3": -0.17, "O4": -0.15, "O5": -0.17}, "list_of_orders": [{"order": "parallel spins", "energy_meV_per_magnetic_atom": 0}, {"order": "spins opposed in none of the V2–V3 pairs at 3.46 Å, none of the V1–V5 pairs at 3.51 Å, none of the V3–V5 pairs at 3.51 Å, none of the V1–V4 pairs at 3.67 Å, none of the V3–V5 pairs at 3.73 Å and all of the V2–V4 pairs at 5.37 Å", "energy_meV_per_magnetic_atom": 0.1}, {"order": "spins opposed in none of the V2–V3 pairs at 3.46 Å, none of the V1–V5 pairs at 3.51 Å, none of the V3–V5 pairs at 3.51 Å, none of the V1–V4 pairs at 3.67 Å, all of the V3–V5 pairs at 3.73 Å and all of the V2–V4 pairs at 5.37 Å", "energy_meV_per_magnetic_atom": 1.0}, {"order": "spins opposed in all of the V2–V3 pairs at 3.46 Å, all of the V1–V5 pairs at 3.51 Å, all of the V3–V5 pairs at 3.51 Å, all of the V1–V4 pairs at 3.67 Å, all of the V3–V5 pairs at 3.73 Å and none of the V2–V4 pairs at 5.37 Å", "energy_meV_per_magnetic_atom": 62}]}, "ground_state": {"method": "r²SCAN+U", "program": "dft", "energy_above_hull_meV_per_atom": 26}, "notes_on_the_results": {"notes": ["By their coarse meshes of k-points, the list's energies can be several meV off.", "The crystal lies 26 meV per atom above another structure of this formula, one from our own calculations in space group Cc.", "The magnetic order is undecided, since the lowest states are too close to rank with confidence. The values are for one of them. The pairs that O or F bridges at over 140° are V–O–V at 3.46 Å (151°) and 3.51 Å (154 to 161°); and V–F–V at 3.67 to 3.84 Å (144 to 156°).", "This is the lowest state found from 47 collinear starts. The list's distances and energies, per magnetic atom, are from rougher runs with fewer k-points, on the structure relaxed from parallel spins. In the rougher runs, an opposed order at +2.2 meV per magnetic atom has a gap in r²SCAN+U that is 0.27 eV wider than parallel spins'. The list leaves out further states, from +1.1 up. The atoms that count as magnetic here are 5/6 of the V.", "The electrons with a U may settle in several states, and this is the lowest that a search found in this cell."]}}